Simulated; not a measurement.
{"formula": "Ba3Mo2O8", "space_group": "C2", "property": "Raman spectrum", "method": {"name": "harmonic modes at Γ, from force constants by displacements in r²SCAN+U", "program": "The DFT code, with our own scripts for the modes and their symmetries", "known_error": "In our tests on 11 magnets with a gap, ten of them with a U, half of 62 measured Raman lines were met within 1.2%, and nine in ten within 3.8%."}, "notes": ["Only a few kinds of bond are examined in naming a mode's motion, so it may also stretch others.", "Scattering by magnons is left out.", "The remaining notes are on the crystal's structure and ground state.", "The gap in r²SCAN+U may be too narrow, but a U on Mo or W can also open a gap in a crystal that is really a metal.", "r²SCAN+U can choose the wrong magnetic order, or give one to a crystal that really has none.", "A U can give moments to a compound with one d electron that really has none, as it does the metal SrVO₃, and VO₂, whose ions really pair.", "With a U, an order of the d orbitals can distort a crystal far more than it really does."], "structure": {"cell": {"a": 10.433, "b": 5.952, "c": 7.898, "beta": 116.34}, "sites": [["Ba", "2a", 0, 0, 0], ["Ba", "4c", 0.2041, 0.9668, 0.6057], ["Mo", "4c", 0.0984, 0.4679, 0.7875], ["O", "4c", 0.0129, 0.7207, 0.298], ["O", "4c", 0.0341, 0.2411, 0.3117], ["O", "4c", 0.1926, 0.369, 0.0314], ["O", "4c", 0.2319, 0.4694, 0.6945]], "relaxed_in": "r²SCAN+U (U = 2.7 eV on Mo)", "starting_structure": "a calculated one from the Open Quantum Materials Database"}, "values": {"lines_allowed_by_symmetry": 36, "strongest_line_cm-1": null, "strongest_line_percent_of_area": null, "strongest_line_efficiency_1e-9_per_cm_per_sr": null, "total_efficiency_1e-9_per_cm_per_sr": null, "lines": [{"frequency_cm-1": 40, "symmetry": "B", "kinetic_energy_and_motion": "O 60%, Ba 36%; turns MoO₄ groups"}, {"frequency_cm-1": 67, "symmetry": "A", "kinetic_energy_and_motion": "Ba 71%, O 23%"}, {"frequency_cm-1": 74, "symmetry": "A", "kinetic_energy_and_motion": "O 77%, Ba 20%; turns MoO₄ groups"}, {"frequency_cm-1": 77, "symmetry": "B", "kinetic_energy_and_motion": "O 59%, Ba 36%"}, {"frequency_cm-1": 83, "symmetry": "B", "kinetic_energy_and_motion": "Ba 58%, O 27%"}, {"frequency_cm-1": 89, "symmetry": "A", "kinetic_energy_and_motion": "Ba 68%, Mo 18%"}, {"frequency_cm-1": 94, "symmetry": "B", "kinetic_energy_and_motion": "Ba 53%, Mo 28%, O 19%"}, {"frequency_cm-1": 96, "symmetry": "A", "kinetic_energy_and_motion": "Ba 69%, O 19%"}, {"frequency_cm-1": 100, "symmetry": "A", "kinetic_energy_and_motion": "Ba 37%, Mo 33%, O 30%"}, {"frequency_cm-1": 103, "symmetry": "B", "kinetic_energy_and_motion": "Ba 50%, Mo 28%, O 22%"}, {"frequency_cm-1": 118, "symmetry": "A", "kinetic_energy_and_motion": "O 44%, Ba 37%, Mo 19%"}, {"frequency_cm-1": 125, "symmetry": "A", "kinetic_energy_and_motion": "O 52%, Mo 41%"}, {"frequency_cm-1": 130, "symmetry": "B", "kinetic_energy_and_motion": "Ba 67%, O 17%, Mo 15%"}, {"frequency_cm-1": 140, "symmetry": "B", "kinetic_energy_and_motion": "O 50%, Ba 30%, Mo 20%"}, {"frequency_cm-1": 149, "symmetry": "B", "kinetic_energy_and_motion": "Ba 47%, O 38%, Mo 15%"}, {"frequency_cm-1": 158, "symmetry": "A", "kinetic_energy_and_motion": "O 52%, Ba 26%, Mo 22%"}, {"frequency_cm-1": 174, "symmetry": "A", "kinetic_energy_and_motion": "O 93%; turns MoO₄ groups"}, {"frequency_cm-1": 202, "symmetry": "B", "kinetic_energy_and_motion": "O 93%; turns MoO₄ groups"}, {"frequency_cm-1": 221, "symmetry": "B", "kinetic_energy_and_motion": "O 94%; bends MoO₄ groups"}, {"frequency_cm-1": 240, "symmetry": "A", "kinetic_energy_and_motion": "O 67%, Mo 31%; bends MoO₄ groups"}, {"frequency_cm-1": 252, "symmetry": "B", "kinetic_energy_and_motion": "O 74%, Mo 23%; bends MoO₄ groups"}, {"frequency_cm-1": 267, "symmetry": "A", "kinetic_energy_and_motion": "O 97%; bends MoO₄ groups"}, {"frequency_cm-1": 273, "symmetry": "B", "kinetic_energy_and_motion": "O 77%, Mo 22%; bends MoO₄ groups"}, {"frequency_cm-1": 292, "symmetry": "A", "kinetic_energy_and_motion": "O 89%; bends MoO₄ groups"}, {"frequency_cm-1": 305, "symmetry": "A", "kinetic_energy_and_motion": "O 88%; bends MoO₄ groups"}, {"frequency_cm-1": 305, "symmetry": "B", "kinetic_energy_and_motion": "O 90%; bends MoO₄ groups"}, {"frequency_cm-1": 341, "symmetry": "B", "kinetic_energy_and_motion": "O 94%; bends MoO₄ groups"}, {"frequency_cm-1": 377, "symmetry": "A", "kinetic_energy_and_motion": "O 94%; bends MoO₄ groups"}, {"frequency_cm-1": 661, "symmetry": "B", "kinetic_energy_and_motion": "O 87%; stretches Mo–O antisymmetrically"}, {"frequency_cm-1": 670, "symmetry": "A", "kinetic_energy_and_motion": "O 85%, Mo 15%; stretches Mo–O antisymmetrically"}, {"frequency_cm-1": 704, "symmetry": "A", "kinetic_energy_and_motion": "O 80%, Mo 20%; stretches Mo–O antisymmetrically"}, {"frequency_cm-1": 710, "symmetry": "B", "kinetic_energy_and_motion": "O 80%, Mo 20%; stretches Mo–O antisymmetrically"}, {"frequency_cm-1": 712, "symmetry": "A", "kinetic_energy_and_motion": "O 80%, Mo 19%; stretches Mo–O antisymmetrically"}, {"frequency_cm-1": 716, "symmetry": "B", "kinetic_energy_and_motion": "O 81%, Mo 19%; stretches Mo–O antisymmetrically"}, {"frequency_cm-1": 832, "symmetry": "A", "kinetic_energy_and_motion": "O 100%; stretches Mo–O symmetrically"}, {"frequency_cm-1": 834, "symmetry": "B", "kinetic_energy_and_motion": "O 100%; stretches Mo–O symmetrically"}], "optical_modes_by_where_symmetry_allows_them": {"Raman and infrared": "18A + 18B"}}, "ground_state": {"method": "r²SCAN+U", "program": "dft", "energy_above_hull_meV_per_atom": 73, "magnetic_order": "antiferromagnetic"}, "notes_on_the_results": {"notes": ["The lines' areas aren't calculated. The DFT code gives a magnet's only in a GGA, and in PBEsol without a U this one has no gap, or almost none.", "A separate calculation of its harmonic spectrum, by frozen waves, found no imaginary mode at its own wavevectors.", "The remaining notes are on the crystal's structure and ground state.", "The crystal's relaxation began in space group R-3m with 13 atoms in the primitive cell, and didn't keep that symmetry."]}, "run_times": {"this_property": ["r²SCAN+U finite-difference Γ-point phonons with their ground state (26 atoms, 36 k-points, spin-polarised): 89 min on 16 vCPUs (AMD EPYC).", "PBEsol single point (26 atoms, 24 k-points, spin-polarised): 14 s on 4 vCPUs (Intel Xeon).", "Together these used 24 vCPU-hours."]}}